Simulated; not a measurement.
{"material": "amorphous SiO₂/largely crystalline HfO₂ with an oxide layer of 75% Mg and 25% Ca", "family": "dipole layers between amorphous silica and largely crystalline hafnia", "design": {"dopant": "Mg", "codopant": "Ca", "share": 25}, "added_cations_1e14_per_cm2": {"Ca": 1.81, "Mg": 5.44}, "method": "Learned potentials made this structure. NEP89 quenched the two films, and PET-MAD relaxed them, and then, with every mass set to 25 u, melted the middle of the stack at 5000 K, held it at 3200 K for 4.5 ps, cooled it to 1400 K in 9 ps and then to 100 K, and relaxed it. r²SCAN at 500 eV (PAW, Γ point, dipole correction) then relaxed it for up to 12 steps, towards 0.12 eV/Å. Atoms tagged 0 stayed where the potentials put them, and those tagged 2 moved as one body. The undoped stacks' and crystalline oxides' values were calculated beforehand in the DFT code, with the same PAW files. A threshold shift is the vacuum step of a blank, which is the same stack with a layer of HfO₂, less this stack's.", "check_against_measurements": "This method missed its check: for six elements, differences between mean shifts were 0.32 V off, where 0.25 was allowed and predicting no change gives 0.44. That supports a large change's direction, and not its size. The other quantities are unchecked. No measured shift was compared for Ca.", "limits": "There is no silicon channel, gate metal or fixed charge, and the layer was put at the interface by hand. The potentials have no explicit long-range electrostatics. PET-MAD's energies favour large dipoles more than r²SCAN's do, so it probably exaggerates differences between layers. The slab's free faces can set its gap. The melt's height is fixed by an assumed volume for each oxide, which the added thickness mostly repeats.", "note": "This is one small glass. Its step scatters from glass to glass by 0.6 to 1.2 V, depending on the layer, so only the mean of many is a prediction. A state's shares are as the DFT code divides it among the atoms, and another division would give other shares.", "zero_of_the_shifts": "The blank only adds HfO₂ to HfO₂, which should shift nothing, yet its vacuum step lies 0.26 ± 0.05 V from that of the stack with no layer, for an unknown cause. So the zero of these shifts is unsure by about that much, and those from the blank were mostly more negative than the measured ones.", "threshold_shift_of_all_cells_V": {"mean": -0.391, "standard_error": 0.074, "cells": 128, "mean_from_the_stack_with_no_layer": -0.126}, "r2SCAN": {"vacuum_step_hafnia_less_silica_eV": -2.134, "slab_gap_eV": 3.155, "highest_filled_state_shares": {"O": 0.94, "Si": 0.04, "Hf": 0.0, "Ca": 0.0, "Mg": 0.01}, "lowest_empty_state_shares": {"O": 0.39, "Si": 0.0, "Hf": 0.6, "Ca": 0.01, "Mg": 0.0}, "threshold_shift_V": 1.218, "largest_force_left_eV_per_angstrom": 1.281, "dopants": {"Ca": {"effective_coordination_number": 5.93, "oxygen_bond_angstrom": 2.398, "share_of_its_oxygens_on_Si": 0.38, "share_of_its_oxygens_on_Hf": 0.92}, "Mg": {"effective_coordination_number": 3.97, "oxygen_bond_angstrom": 1.989, "share_of_its_oxygens_on_Si": 0.5, "share_of_its_oxygens_on_Hf": 0.77}}, "Si_O_Si_bridges": 38, "oxygens_on_one_Si": 20, "O_O_bonds": 0}, "structure_from_the_learned_potentials": {"cell_angstrom": [10.5, 10.5, 29.0], "elements": "O O O O O O O O O O Si O O Si O Si O Si Si Si O O Si O Si Si O O O O O O O O O Si Si Si Si O O O O Si Si Si Si O O O O O O Si O Si Si Si O Si Si O O O Si O O O O O O O O O Hf O O Hf O O O O Hf Hf O Hf Hf O O O O O O O Hf Hf Hf O O O Hf O O O O Hf O O O O O Hf Hf O O O O Hf O O O Hf Hf O O Hf Hf O O O Hf O Hf O O Hf Hf O Hf O Hf O O O O O O Ca Mg O Mg O O O Mg Mg Mg O Mg Ca", "tags": "1111110101100110011011001100011111101000000011001010110101000101010000002122121222221111211211111221122111122212122222112121221122222111112122111111111111111111", "positions_angstrom": [[9.979, 5.398, 11.532], [6.238, 8.481, 10.267], [8.749, 9.752, 10.737], [0.813, 0.45, 10.696], [5.214, 5.648, 14.184], [5.222, 9.613, 15.307], [4.453, 9.65, 7.146], [0.91, 7.691, 15.47], [8.537, 1.467, 6.697], [8.353, 7.18, 10.736], [10.459, 5.98, 12.976], [7.376, 3.233, 5.384], [0.946, 4.693, 7.386], [3.137, 2.623, 13.197], [5.811, 0.315, 11.037], [6.876, 3.673, 9.308], [5.668, 2.308, 6.909], [3.788, 8.911, 15.514], [1.142, 2.088, 10.741], [7.638, 4.477, 6.425], [7.669, 4.603, 10.396], [7.01, 2.134, 9.764], [7.037, 1.801, 6.17], [3.736, 7.984, 9.205], [2.981, 1.203, 18.739], [10.088, 10.191, 9.917], [4.227, 7.091, 6.798], [0.634, 2.072, 6.978], [2.06, 8.692, 7.28], [2.295, 2.452, 14.633], [4.598, 5.352, 17.675], [10.318, 4.695, 13.97], [3.316, 7.812, 14.373], [10.32, 2.72, 11.454], [7.628, 4.475, 13.266], [10.15, 5.696, 7.41], [8.214, 7.989, 13.856], [1.544, 3.213, 7.716], [5.978, 0.838, 9.557], [6.539, 0.26, 5.793], [0.088, 8.867, 9.112], [5.784, 6.479, 8.775], [7.687, 3.846, 7.924], [4.573, 2.698, 8.035], [2.041, 6.85, 14.713], [5.077, 7.368, 9.948], [0.469, 8.68, 7.53], [9.09, 5.178, 6.285], [4.698, 6.573, 11.226], [5.279, 3.87, 8.95], [2.484, 5.55, 15.598], [10.352, 9.984, 6.754], [2.366, 2.08, 11.853], [7.629, 8.588, 11.034], [9.738, 0.863, 8.885], [6.775, 5.334, 14.32], [5.798, 6.813, 7.168], [8.858, 5.727, 10.356], [4.536, 1.378, 8.991], [9.944, 0.983, 7.284], [3.575, 8.362, 7.616], [7.412, 6.831, 14.647], [6.461, 5.6, 6.339], [10.374, 0.123, 15.998], [6.073, 9.755, 7.009], [2.839, 10.272, 15.418], [9.519, 5.755, 8.903], [6.605, 8.215, 6.857], [3.15, 3.108, 7.375], [6.627, 10.364, 8.425], [1.504, 2.949, 9.303], [10.481, 7.232, 7.013], [4.593, 1.386, 21.798], [2.889, 0.116, 19.958], [1.091, 8.107, 23.188], [1.088, 9.361, 21.605], [3.748, 8.087, 16.922], [6.34, 5.523, 22.087], [8.916, 7.066, 17.038], [1.093, 6.636, 21.8], [6.339, 4.148, 23.558], [8.087, 9.363, 21.605], [9.841, 5.524, 22.088], [4.593, 2.856, 23.189], [2.983, 5.301, 19.799], [10.093, 0.744, 18.03], [7.963, 9.184, 19.491], [6.648, 1.296, 15.754], [8.09, 6.638, 21.798], [8.089, 4.578, 17.851], [1.472, 1.54, 18.174], [1.094, 4.11, 21.608], [6.257, 8.214, 18.819], [4.791, 2.878, 16.455], [8.553, 0.837, 15.178], [0.926, 8.422, 19.691], [10.014, 8.602, 16.515], [2.843, 1.708, 23.615], [2.84, 4.149, 23.566], [8.59, 9.788, 17.675], [6.899, 2.999, 17.024], [9.836, 1.709, 23.615], [2.843, 6.959, 23.616], [6.342, 10.478, 19.978], [4.478, 1.672, 13.608], [4.582, 1.075, 15.628], [3.436, 4.142, 13.06], [6.34, 9.399, 23.563], [8.091, 1.391, 21.789], [4.591, 6.638, 21.796], [6.32, 2.952, 18.908], [9.838, 0.273, 22.088], [4.774, 4.197, 19.451], [6.34, 6.957, 23.615], [9.841, 6.959, 23.614], [4.597, 9.362, 21.603], [4.588, 4.111, 21.607], [2.84, 0.273, 22.088], [9.825, 4.979, 19.908], [8.741, 1.944, 17.031], [1.09, 1.386, 21.805], [3.034, 6.606, 18.137], [4.592, 8.107, 23.187], [10.058, 2.131, 14.504], [2.841, 9.4, 23.557], [8.091, 2.857, 23.184], [4.712, 9.421, 19.372], [3.103, 8.032, 19.53], [8.091, 4.115, 21.602], [6.345, 1.706, 23.612], [8.09, 8.108, 23.189], [9.839, 4.151, 23.559], [6.343, 0.271, 22.087], [3.431, 2.643, 19.281], [9.665, 0.233, 19.911], [9.173, 3.146, 12.994], [9.857, 5.555, 18.026], [0.541, 4.225, 17.254], [1.091, 2.859, 23.192], [6.293, 5.384, 20.006], [2.842, 5.521, 22.092], [9.836, 9.4, 23.56], [9.536, 7.911, 19.748], [4.126, 0.412, 17.844], [0.716, 9.422, 18.02], [9.581, 7.292, 13.321], [8.636, 9.184, 14.9], [6.708, 6.482, 17.321], [3.978, 5.889, 12.723], [1.533, 6.432, 13.192], [6.126, 1.097, 12.658], [7.387, 8.678, 12.658], [7.904, 1.544, 13.35], [6.748, 4.573, 15.763], [1.265, 0.87, 14.932], [7.842, 4.164, 19.722], [4.342, 4.648, 15.678], [1.055, 6.81, 18.337], [1.059, 3.939, 15.373], [1.343, 3.65, 19.441]]}, "structure_after_r2SCAN": {"cell_angstrom": [10.5, 10.5, 29.0], "elements": "O O O O O O O O O O Si O O Si O Si O Si Si Si O O Si O Si Si O O O O O O O O O Si Si Si Si O O O O Si Si Si Si O O O O O O Si O Si Si Si O Si Si O O O Si O O O O O O O O O Hf O O Hf O O O O Hf Hf O Hf Hf O O O O O O O Hf Hf Hf O O O Hf O O O O Hf O O O O O Hf Hf O O O O Hf O O O Hf Hf O O Hf Hf O O O Hf O Hf O O Hf Hf O Hf O Hf O O O O O O Ca Mg O Mg O O O Mg Mg Mg O Mg Ca", "tags": "1111110101100110011011001100011111101000000011001010110101000101010000002122121222221111211211111221122111122212122222112121221122222111112122111111111111111111", "positions_angstrom": [[9.965, 5.389, 11.435], [6.177, 8.451, 10.295], [8.746, 9.754, 10.721], [0.8, 0.474, 10.733], [5.16, 5.909, 14.062], [5.194, 9.752, 14.517], [4.453, 9.65, 7.146], [0.842, 7.97, 15.196], [8.537, 1.467, 6.697], [8.314, 7.196, 10.71], [10.324, 5.897, 12.916], [7.376, 3.233, 5.384], [0.946, 4.693, 7.386], [3.046, 2.648, 13.239], [5.823, 0.276, 11.031], [6.876, 3.673, 9.308], [5.668, 2.308, 6.909], [3.863, 8.928, 15.043], [1.06, 2.139, 10.724], [7.638, 4.477, 6.425], [7.639, 4.625, 10.381], [7.016, 2.13, 9.738], [7.037, 1.801, 6.17], [3.736, 7.984, 9.205], [2.853, 1.341, 18.538], [10.094, 10.197, 9.918], [4.227, 7.091, 6.798], [0.634, 2.072, 6.978], [2.06, 8.692, 7.28], [2.091, 2.344, 14.569], [4.52, 5.452, 17.413], [10.035, 4.622, 13.868], [3.193, 7.852, 13.974], [10.167, 2.691, 11.401], [7.435, 4.468, 13.058], [10.15, 5.696, 7.41], [8.218, 7.999, 13.791], [1.544, 3.213, 7.716], [5.978, 0.838, 9.557], [6.539, 0.26, 5.793], [0.088, 8.867, 9.112], [5.784, 6.479, 8.775], [7.687, 3.846, 7.924], [4.573, 2.698, 8.035], [1.917, 6.985, 14.556], [5.043, 7.327, 9.945], [0.469, 8.68, 7.53], [9.09, 5.178, 6.285], [4.617, 6.462, 11.168], [5.279, 3.87, 8.95], [2.439, 5.902, 15.672], [10.352, 9.984, 6.754], [2.278, 2.329, 11.83], [7.598, 8.613, 10.998], [9.738, 0.863, 8.885], [6.661, 5.384, 14.124], [5.798, 6.813, 7.168], [8.818, 5.745, 10.323], [4.536, 1.378, 8.991], [9.944, 0.983, 7.284], [3.575, 8.362, 7.616], [7.429, 6.8, 14.528], [6.461, 5.6, 6.339], [10.317, 0.183, 15.896], [6.073, 9.755, 7.009], [2.822, 10.21, 15.227], [9.519, 5.755, 8.903], [6.605, 8.215, 6.857], [3.15, 3.108, 7.375], [6.627, 10.364, 8.425], [1.504, 2.949, 9.303], [10.481, 7.232, 7.013], [4.421, 1.553, 21.544], [2.756, 0.247, 19.739], [0.919, 8.274, 22.934], [0.916, 9.528, 21.351], [4.019, 8.125, 16.479], [6.168, 5.69, 21.833], [8.761, 7.219, 16.852], [0.921, 6.803, 21.546], [6.167, 4.315, 23.304], [7.915, 9.53, 21.351], [9.669, 5.691, 21.834], [4.421, 3.023, 22.935], [2.776, 5.486, 19.42], [9.985, 0.935, 17.877], [7.85, 9.364, 19.243], [6.48, 1.215, 15.857], [7.918, 6.806, 21.544], [7.913, 4.726, 17.595], [1.369, 1.71, 17.952], [0.922, 4.277, 21.354], [6.166, 8.376, 18.561], [4.625, 2.96, 16.259], [8.394, 0.779, 15.189], [0.911, 8.445, 19.487], [10.037, 8.661, 16.537], [2.671, 1.875, 23.361], [2.668, 4.316, 23.312], [8.508, 9.974, 17.434], [6.744, 3.088, 16.859], [9.664, 1.876, 23.361], [2.671, 7.126, 23.362], [6.179, 10.632, 19.735], [4.337, 1.654, 13.537], [4.458, 1.142, 15.547], [3.422, 4.177, 13.444], [6.168, 9.566, 23.309], [7.919, 1.558, 21.535], [4.419, 6.805, 21.542], [6.16, 3.118, 18.729], [9.666, 0.44, 21.834], [4.609, 4.384, 19.194], [6.168, 7.124, 23.361], [9.669, 7.126, 23.36], [4.425, 9.529, 21.349], [4.416, 4.278, 21.353], [2.668, 0.44, 21.834], [9.669, 5.193, 19.667], [8.633, 2.115, 16.876], [0.918, 1.553, 21.551], [2.93, 6.689, 17.615], [4.42, 8.274, 22.933], [9.862, 2.131, 14.386], [2.669, 9.567, 23.303], [7.919, 3.024, 22.93], [4.592, 9.526, 19.128], [2.991, 8.158, 19.06], [7.919, 4.282, 21.348], [6.173, 1.873, 23.358], [7.918, 8.275, 22.935], [9.667, 4.318, 23.305], [6.171, 0.438, 21.833], [3.314, 2.776, 19.079], [9.391, 0.509, 19.697], [8.865, 3.02, 12.861], [9.679, 5.667, 17.769], [0.353, 4.294, 17.044], [0.919, 3.026, 22.938], [6.117, 5.561, 19.777], [2.67, 5.688, 21.838], [9.664, 9.568, 23.306], [9.448, 8.117, 19.502], [3.974, 0.519, 17.62], [0.644, 9.66, 18.016], [9.551, 7.291, 13.201], [8.612, 9.172, 14.842], [6.504, 6.703, 16.932], [3.814, 5.915, 12.677], [1.416, 6.265, 13.154], [5.906, 0.308, 12.928], [7.35, 8.734, 12.63], [7.655, 1.386, 13.39], [6.565, 4.542, 15.504], [1.195, 0.653, 14.692], [7.659, 4.354, 19.479], [4.199, 4.672, 15.332], [0.862, 7.052, 17.874], [0.518, 3.542, 15.21], [1.218, 3.806, 19.187]]}, "run_times": ["melt and quench of 2 cells with the learned potential PET-MAD, 64 runs (160 atoms): 2,763 to 6,867 s each on 4 vCPUs (AMD EPYC).", "r²SCAN relaxation, 128 runs (160 atoms): 96 to 1,149 s each on 16 vCPUs (AMD EPYC, Intel Xeon).", "HSE06 single point, 4 runs (160 atoms): 396 to 776 s each on 16 vCPUs (AMD EPYC, Intel Xeon)."]}